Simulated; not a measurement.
{"film": "amorphous Al₂SiO₅", "gas": "Ar", "method": "Plane-wave PAW DFT in VASP 6.6.1, at Γ, in fixed periodic cells with one neutral molecule or atom of the gas. The learned potential PET-MAD-S 1.6, with D3, proposed the sites and paths, and chose the optimiser's steps. Any structure here was then relaxed on r²SCAN+rVV10's own forces, with a cutoff of 400 eV and VASP's standard PAW datasets for most non-metals. Those settings also gave the vibrations, and leave multiple bonds such as N₂'s about 1% too long. Energies are single points at those structures, with more accurate datasets and a cutoff of 600 eV, in r²SCAN+rVV10, rev-vdW-DF2, PBE0-D3(BJ) and r²SCAN. The last lacks long-range dispersion, and any of them may prefer another site or path than the first's. Spin is assumed to be absent. Energies have no zero-point or thermal term, unless they say so.", "cells": "The film is modelled by 6 periodic cells, with no surface, which were chosen from 8 for a low energy, a wide gap and few dangling bonds. First the learned potential PET-MAD-S 1.6 quenched them from the melt at a median of about 70 K/ps, with springs to keep hot anions from pairing. r²SCAN, in an earlier build of our DFT code, then aged each by keeping whichever of over 100 local disturbances lowered it, and r²SCAN+rVV10 relaxed it to zero stress. This case tried 5 of them, with their atoms relaxed again in VASP.", "check_against_measurements": "This case has no verdict of its own. r²SCAN+rVV10's medians, with zero-point energy, were compared with measurements by marks that were set beforehand. For He, Ne, H₂, O₂, Ar and N₂ in plain, melt-quenched amorphous SiO₂ they're 0.07 eV from silica glass's heats of solution on average, and five bind too strongly. That passes the mark of 0.1 eV, but is 64% of their mean size, so it shows little more than that they're small. SiO₂ of ordinary density that was built by bond switching does the same.", "known_errors": "These are in r²SCAN+rVV10, with percentages of the values' mean size. A case's cells scatter by 0.12 eV (33%) on average, as a standard deviation, so a median of five is itself rough. In cells of 22 films, nearly all of light elements, eight k-points, relaxing at the final settings, or single points in a second code (our DFT code) each moved the value by at most 0.006 eV (under 2%) on average, as did eight copies of the cell with one molecule, in the learned potential. A harder search from another seed found a site more than 0.05 eV lower in 1 of 30 cells, by 0.38 eV (57% of that one).", "film_alone": {"atoms_in_a_cell": {"Al": 28, "O": 70, "Si": 14}, "density_g_per_cm3": 2.81, "median_gap_at_Γ_eV": {"r²SCAN+rVV10": 4.51, "rev-vdW-DF2": 3.9, "PBE0-D3(BJ)": 6.47, "r²SCAN": 4.6}}, "definitions": "A cell's energy of solution is that of moving one molecule or atom from the vacuum to the lowest site found in that cell, and is negative where it binds. The gas has to stay whole, with no new covalent bond, though it may bind to a metal's ion, and H₂O, NH₃, HF and H₂ to any cation. The potential relaxed it from dozens of starts in each cell, and r²SCAN+rVV10 from the lowest few of those. A real film also has rare sites that cells so small lack, which could hold the first of a gas more tightly. The gas's vibrations are harmonic, with the film held. One whose force constant is negative or under 0.05 eV/Å² is listed as soft, and is raised to that wherever it's used. The film's strain energy is that of its atoms as they stand, with the gas taken away, minus the relaxed film's. Two of the film's atoms count as bonded up to 0.33 Å beyond their covalent radii's sum, but not a metal to a metal, Si or Ge, nor two cations that only share an edge. A bond is listed as broken or made only if their distance also changes by more than 0.5 Å.", "cells_with_a_value": 5, "median_energy_of_solution_eV": {"r²SCAN+rVV10": 0.27, "rev-vdW-DF2": 0.4, "PBE0-D3(BJ)": 0.34, "r²SCAN": 0.54}, "methods_with_dispersion_agree": {"on_the_sign": true, "spread_eV": 0.13, "as_a_percent_of_r²SCAN+rVV10's": 48}, "r²SCAN+rVV10's_median_with_the_gas's_zero-point_energy_eV": 0.29, "by_cell": {"cell 1": {"energy_above_the_free_gas_eV": {"r²SCAN+rVV10": 0.74, "rev-vdW-DF2": 0.8, "PBE0-D3(BJ)": 0.82, "r²SCAN": 1.05}, "r²SCAN+rVV10": {"zero-point_energy_above_the_free_gas's_eV": 0.03, "gas's_wavenumbers_per_cm": [130, 160, 220], "nearest_contacts_Å": "Ar···O 2.71, Ar···O 2.83, Ar···O 2.84, Ar···O 2.86, Ar···O 2.87, Ar···O 2.90", "gas's_Bader_charge": -0.03, "from_its_centre_to_the_untouched_film's_nearest_atom_Å": 2.45, "film's_largest_move_Å": "O 0.30", "film's_strain_energy_eV": 0.2, "film's_bonds_changed": "none", "film's_atoms_within_4_Å_of_that_centre": "O -0.33 -2.49 -1.01; O -0.03 -0.26 -2.82; O 1.68 -0.49 2.24; O -0.70 1.40 2.40; O 1.73 1.97 1.16; O -2.80 0.56 0.51; Al -1.08 -1.51 -2.26; O 0.94 2.41 -1.42; Al -2.17 0.32 2.08; Al 0.15 1.50 -2.78; O 2.93 0.83 -0.86; Si 2.21 2.23 -0.40; O -1.14 -1.04 2.81; O -2.62 -0.93 -1.63; Al 0.29 0.16 3.28; O 0.62 -2.88 1.70; Al 0.22 2.85 1.91; Al 1.15 -3.28 -0.20; Si 2.03 -2.09 1.96; O 2.67 -2.41 0.48; Si -3.50 0.32 -0.90; O -1.25 2.44 -2.54; Al 2.77 1.02 2.41; Al -0.59 3.63 -1.24; O -0.07 3.91 0.49; O -2.23 -3.09 1.04"}}, "cell 2": {"energy_above_the_free_gas_eV": {"r²SCAN+rVV10": 0.12, "rev-vdW-DF2": 0.24, "PBE0-D3(BJ)": 0.2, "r²SCAN": 0.4}, "r²SCAN+rVV10": {"zero-point_energy_above_the_free_gas's_eV": 0.02, "gas's_wavenumbers_per_cm": [60, 100, 200], "nearest_contacts_Å": "Ar···O 2.73, Ar···Al 2.82, Ar···O 2.83, Ar···O 3.07, Ar···O 3.11, Ar···O 3.13", "gas's_Bader_charge": -0.01, "from_its_centre_to_the_untouched_film's_nearest_atom_Å": 2.56, "film's_largest_move_Å": "O 0.17", "film's_strain_energy_eV": 0.11, "film's_bonds_changed": "none", "film's_atoms_within_4_Å_of_that_centre": "O -2.71 0.21 0.25; Al 2.75 0.65 -0.05; O 2.62 -1.05 -0.16; O -2.26 -1.70 -1.20; O 2.19 1.83 -1.26; O 2.38 1.27 1.58; O 0.78 2.98 0.51; O -1.63 -2.15 1.71; O -0.01 -2.06 -2.61; Si -3.06 -0.11 -1.34; Si 1.26 2.42 2.00; O -0.13 2.03 2.73; Al -1.82 -2.91 0.09; Al 1.63 1.33 -2.89; O -0.03 1.59 -3.24; O 2.04 -0.33 -2.98; O -0.03 -0.55 3.64; O -1.31 3.09 -1.54; O -2.31 0.48 2.86; O -2.37 -0.08 -2.92; O -0.37 -3.74 -0.34; Si -3.37 0.22 1.70; Al -1.67 -1.76 -2.93; Al -0.86 -2.01 3.26; Al -0.53 3.93 -0.25; Si 3.13 -2.46 0.34"}}, "cell 3": {"energy_above_the_free_gas_eV": {"r²SCAN+rVV10": -0.23, "rev-vdW-DF2": -0.15, "PBE0-D3(BJ)": -0.18, "r²SCAN": 0.02}, "r²SCAN+rVV10": {"zero-point_energy_above_the_free_gas's_eV": 0.01, "gas's_wavenumbers_per_cm": [60, 70, 110], "nearest_contacts_Å": "Ar···O 3.00, Ar···O 3.05, Ar···O 3.23, Ar···O 3.31, Ar···O 3.37, Ar···O 3.42", "gas's_Bader_charge": -0.01, "from_its_centre_to_the_untouched_film's_nearest_atom_Å": 2.91, "film's_largest_move_Å": "O 0.46", "film's_strain_energy_eV": 0.04, "film's_bonds_changed": {"made": {"Al–O": 1}}, "film's_atoms_within_4_Å_of_that_centre": "O 2.49 -0.04 1.67; O -2.52 1.29 -1.14; O 0.91 -1.09 -2.90; O -0.51 -2.83 -1.65; O -1.46 -2.91 0.87; O -2.01 -0.68 2.69; Al 0.14 -3.46 -0.04; O 3.15 1.45 -0.57; Al -3.19 -0.17 -1.63; O -2.24 -1.13 -2.68; O 1.04 3.39 -0.99; O -2.44 2.48 1.20; Si 3.58 0.64 0.70; O 1.84 -3.06 -1.16; Al 2.28 2.47 -1.68; Si 0.96 -2.65 -2.50; Al -2.66 0.94 2.49; O 1.87 1.41 -3.00; Al -1.60 -2.35 2.64; O -3.67 -1.23 -0.30; Si -2.91 2.63 -0.39; Si 2.12 -0.10 -3.34"}}, "cell 4": {"energy_above_the_free_gas_eV": {"r²SCAN+rVV10": 0.27, "rev-vdW-DF2": 0.4, "PBE0-D3(BJ)": 0.34, "r²SCAN": 0.54}, "r²SCAN+rVV10": {"zero-point_energy_above_the_free_gas's_eV": 0.03, "gas's_wavenumbers_per_cm": [110, 140, 160], "nearest_contacts_Å": "Ar···O 2.73, Ar···Al 2.80, Ar···O 2.80, Ar···O 2.92, Ar···O 2.94, Ar···O 2.95", "gas's_Bader_charge": -0.02, "from_its_centre_to_the_untouched_film's_nearest_atom_Å": 2.46, "film's_largest_move_Å": "O 0.31", "film's_strain_energy_eV": 0.17, "film's_bonds_changed": "none", "film's_atoms_within_4_Å_of_that_centre": "O -0.91 1.62 -2.01; Al -0.07 1.45 2.40; O 1.37 -1.98 -1.44; O -2.61 -1.04 0.81; O 1.56 0.55 2.43; O -1.10 0.02 2.73; O 3.06 -0.62 0.27; Si 2.48 -2.07 -0.31; O 0.69 2.86 1.49; O 1.23 2.88 -1.12; Si -0.31 3.04 -1.53; Si -2.46 -0.69 2.37; O -2.42 -0.41 -2.59; Al 2.03 2.97 0.40; O 1.95 -2.99 0.90; Al 3.24 0.38 1.74; Si -1.81 0.96 -3.16; Al -2.60 -2.72 0.31; O -1.67 2.61 2.25; O -1.11 -3.58 0.83; O -1.27 3.71 -0.38"}}, "cell 5": {"energy_above_the_free_gas_eV": {"r²SCAN+rVV10": 0.59, "rev-vdW-DF2": 0.7, "PBE0-D3(BJ)": 0.68, "r²SCAN": 0.88}, "r²SCAN+rVV10": {"zero-point_energy_above_the_free_gas's_eV": 0.03, "gas's_wavenumbers_per_cm": [100, 140, 210], "nearest_contacts_Å": "Ar···O 2.80, Ar···O 2.82, Ar···O 2.83, Ar···O 2.83, Ar···O 2.90, Ar···O 2.94", "gas's_Bader_charge": -0.02, "from_its_centre_to_the_untouched_film's_nearest_atom_Å": 2.48, "film's_largest_move_Å": "O 0.66", "film's_strain_energy_eV": 0.25, "film's_bonds_changed": {"made": {"Al–O": 1}}, "film's_atoms_within_4_Å_of_that_centre": "O -0.07 -2.15 1.80; O 0.20 2.64 -0.96; O -2.50 -0.60 -1.20; O 1.46 0.70 -2.32; O 1.27 -0.05 2.61; O 2.27 -1.71 0.75; O -2.13 2.12 0.17; Si 1.43 -1.54 2.17; Al -1.63 -0.35 -2.63; Si 0.48 1.99 -2.38; O -2.18 0.10 2.47; O -0.99 1.39 -2.84; O 1.83 -2.10 -1.95; Al -1.76 -1.69 2.42; Si -1.07 3.26 -0.18; Si 2.11 -2.78 -0.55; Al -2.98 1.36 1.44; O -0.29 -1.11 -3.46; Al 1.61 -0.94 -3.23; O -0.29 2.25 3.10; Al -3.46 -1.73 -0.37; Al 3.29 0.91 -1.95; O -2.94 -2.33 1.21; O 3.93 0.06 -0.54; O 1.00 -3.87 -0.10"}}}, "notes_on_the_results": {"doubts": ["At cell 5's lowest site, the film has settled 0.06 eV below its first form, even with the gas taken out, so that energy counts from the settled film."]}, "run_times": ["r²SCAN+rVV10 relaxation and vibrations of the free gas, in VASP (1 atoms): 98 s on 16 vCPUs (Intel Xeon).", "single points in r²SCAN+rVV10, then rev-vdW-DF2, then r²SCAN, then PBE0-D3(BJ), in VASP, 17 runs (1 to 113 atoms): 177 to 2,373 s each on 16 vCPUs (AMD EPYC, Intel Xeon).", "r²SCAN+rVV10 relaxation of the film alone, in VASP, 12 runs (112 atoms): 148 to 820 s each on 16 vCPUs (AMD EPYC, Intel Xeon).", "the search for sites and paths with the learned potential PET-MAD-S 1.6, 5 runs (113 atoms): 1,939 to 4,918 s each on 16 vCPUs (AMD EPYC).", "r²SCAN+rVV10 relaxation of the gas at a site, in VASP, 11 runs (113 atoms): 143 to 257 s each on 16 vCPUs (AMD EPYC, Intel Xeon).", "r²SCAN+rVV10 search for the saddle at a top, in VASP, 18 runs (113 atoms): 325 to 1,156 s each on 16 vCPUs (AMD EPYC, Intel Xeon).", "r²SCAN+rVV10 relaxations from both sides of the highest top, in VASP, 5 runs (113 atoms): 1,183 to 2,299 s each on 16 vCPUs (AMD EPYC, Intel Xeon).", "single points in r²SCAN+rVV10, in VASP, 10 runs (112 atoms): 192 to 302 s each on 16 vCPUs (AMD EPYC, Intel Xeon).", "r²SCAN+rVV10 vibrations of the gas in the held film, in VASP, 10 runs (113 atoms): 345 to 601 s each on 16 vCPUs (AMD EPYC, Intel Xeon)."]}